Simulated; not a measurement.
{"material": "amorphous SiO₂/largely crystalline HfO₂ with an oxide layer of 50% Ca and 50% Ga", "family": "dipole layers between amorphous silica and largely crystalline hafnia", "design": {"dopant": "Ca", "codopant": "Ga", "share": 50}, "added_cations_1e14_per_cm2": {"Ca": 3.63, "Ga": 3.63}, "method": "Learned potentials made this structure. NEP89 quenched the two films, and PET-MAD relaxed them, and then, with every mass set to 25 u, melted the middle of the stack at 5000 K, held it at 3200 K for 4.5 ps, cooled it to 1400 K in 9 ps and then to 100 K, and relaxed it. r²SCAN at 500 eV (PAW, Γ point, dipole correction) then relaxed it for up to 12 steps, towards 0.12 eV/Å. Atoms tagged 0 stayed where the potentials put them, and those tagged 2 moved as one body. The undoped stacks' and crystalline oxides' values were calculated beforehand in the DFT code, with the same PAW files. A threshold shift is the vacuum step of a blank, which is the same stack with a layer of HfO₂, less this stack's.", "check_against_measurements": "This method missed its check: for six elements, differences between mean shifts were 0.32 V off, where 0.25 was allowed and predicting no change gives 0.44. That supports a large change's direction, and not its size. The other quantities are unchecked. No measured shift was compared for Ca. No measured shift was compared for Ga.", "limits": "There is no silicon channel, gate metal or fixed charge, and the layer was put at the interface by hand. The potentials have no explicit long-range electrostatics. PET-MAD's energies favour large dipoles more than r²SCAN's do, so it probably exaggerates differences between layers. The slab's free faces can set its gap. The melt's height is fixed by an assumed volume for each oxide, which the added thickness mostly repeats.", "note": "This is one small glass. Its step scatters from glass to glass by 0.6 to 1.2 V, depending on the layer, so only the mean of many is a prediction. A state's shares are as the DFT code divides it among the atoms, and another division would give other shares.", "zero_of_the_shifts": "The blank only adds HfO₂ to HfO₂, which should shift nothing, yet its vacuum step lies 0.26 ± 0.05 V from that of the stack with no layer, for an unknown cause. So the zero of these shifts is unsure by about that much, and those from the blank were mostly more negative than the measured ones.", "threshold_shift_of_all_cells_V": {"mean": -0.454, "standard_error": 0.081, "cells": 127, "mean_from_the_stack_with_no_layer": -0.193}, "r2SCAN": {"vacuum_step_hafnia_less_silica_eV": -0.319, "slab_gap_eV": 3.817, "highest_filled_state_shares": {"Si": 0.0, "O": 0.94, "Hf": 0.04, "Ca": 0.0, "Ga": 0.02}, "lowest_empty_state_shares": {"Si": 0.17, "O": 0.63, "Hf": 0.04, "Ca": 0.09, "Ga": 0.07}, "threshold_shift_V": -1.155, "largest_force_left_eV_per_angstrom": 0.04, "dopants": {"Ca": {"effective_coordination_number": 4.44, "oxygen_bond_angstrom": 2.321, "share_of_its_oxygens_on_Si": 0.73, "share_of_its_oxygens_on_Hf": 0.27}, "Ga": {"effective_coordination_number": 4.07, "oxygen_bond_angstrom": 1.862, "share_of_its_oxygens_on_Si": 0.56, "share_of_its_oxygens_on_Hf": 0.62}}, "Si_O_Si_bridges": 40, "oxygens_on_one_Si": 16, "O_O_bonds": 0}, "structure_from_the_learned_potentials": {"cell_angstrom": [10.5, 10.5, 29.0], "elements": "Si Si O O O O O Si O O Si O O O Si O O O Si O O Si Si O O O O Si O O O O Si O Si O Si O Si O O O O O Si O Si Si Si O O Si Si O O O O O O Si O O O O O Si O Si Si O Si O O O O Hf O Hf Hf Hf O O O O O O Hf Hf Hf O O O Hf Hf Hf O O O O O Hf O O O O Hf Hf O O Hf O Hf O O O Hf Hf O O O Hf Hf O O Hf O Hf Hf O Hf O Hf O O O O O O O O O O O O Ca O O Ca Ga Ga O Ca O Ca O O O O O Ga Ga O", "tags": "000111010100000011001001000110110001111011011111100000000101101100010110222122122112112112122112112122221111222212121212121111222122111111112222111111111111111111", "positions_angstrom": [[7.484, 8.54, 6.414], [7.099, 0.85, 6.403], [1.597, 6.34, 6.072], [6.124, 1.924, 11.963], [4.493, 6.314, 10.958], [6.902, 7.403, 14.738], [4.735, 9.194, 9.081], [3.331, 9.288, 12.062], [6.748, 2.186, 5.536], [9.896, 2.126, 11.632], [2.865, 2.581, 6.539], [6.34, 3.605, 7.647], [8.898, 7.745, 6.461], [1.711, 3.65, 6.102], [1.023, 4.974, 6.713], [5.766, 0.5, 7.302], [2.796, 5.278, 12.699], [5.895, 4.583, 12.472], [5.43, 6.338, 6.178], [4.28, 2.982, 5.899], [9.347, 1.377, 14.866], [6.027, 9.98, 8.553], [9.657, 0.68, 8.233], [10.26, 4.527, 10.235], [5.428, 6.012, 7.793], [2.886, 7.628, 8.029], [1.308, 4.886, 8.315], [3.089, 5.486, 11.127], [1.778, 6.252, 10.463], [9.919, 5.189, 6.522], [6.472, 0.228, 9.942], [7.129, 6.72, 11.494], [6.574, 5.019, 8.43], [10.076, 2.051, 9.027], [5.82, 3.424, 6.106], [1.621, 2.389, 10.403], [8.563, 2.769, 14.959], [5.246, 2.808, 14.352], [10.233, 7.668, 13.183], [6.456, 7.503, 5.748], [4.167, 1.597, 10.232], [10.112, 8.236, 11.695], [7.07, 8.876, 7.962], [1.199, 7.887, 13.889], [6.184, 3.062, 13.111], [6.409, 4.722, 9.966], [5.964, 5.667, 11.212], [5.365, 0.861, 11.026], [8.242, 8.05, 15.328], [3.097, 2.569, 8.139], [2.08, 8.963, 5.943], [1.762, 10.338, 6.773], [2.645, 7.499, 6.424], [8.332, 1.097, 7.423], [2.472, 10.2, 8.217], [7.482, 9.965, 5.602], [10.321, 6.966, 8.472], [2.687, 8.972, 10.537], [4.007, 6.961, 5.735], [0.614, 5.714, 9.479], [4.705, 10.154, 11.879], [2.395, 1.121, 6.018], [9.508, 10.051, 9.383], [3.446, 4.144, 10.292], [0.201, 0.15, 7.102], [9.241, 6.435, 7.351], [7.943, 5.784, 8.042], [0.002, 2.847, 10.383], [3.154, 8.936, 8.951], [9.208, 8.538, 14.093], [3.063, 2.674, 9.747], [5.884, 4.93, 5.45], [5.563, 4.225, 21.534], [5.565, 7.726, 21.527], [8.09, 0.732, 21.728], [2.397, 9.592, 17.538], [8.088, 7.73, 21.725], [4.306, 0.725, 23.111], [5.403, 0.749, 19.439], [9.556, 4.228, 23.123], [2.836, 7.722, 21.718], [0.65, 9.854, 15.969], [7.361, 4.338, 18.127], [0.316, 0.738, 21.529], [8.946, 7.883, 19.052], [2.078, 4.234, 17.95], [4.308, 4.223, 23.116], [7.927, 2.356, 18.125], [3.074, 2.368, 18.043], [5.596, 2.477, 23.491], [9.656, 2.799, 19.216], [0.312, 4.226, 21.54], [9.556, 7.729, 23.112], [8.098, 6.302, 18.17], [0.619, 4.244, 19.389], [3.157, 2.471, 23.545], [3.653, 0.192, 18.75], [9.23, 0.711, 17.904], [0.348, 9.48, 23.474], [3.93, 8.158, 18.049], [1.725, 9.476, 22.006], [0.314, 7.724, 21.529], [2.84, 0.729, 21.72], [3.158, 9.473, 23.532], [10.001, 5.608, 18.479], [0.234, 0.964, 19.302], [5.562, 4.227, 19.235], [3.15, 9.218, 15.681], [8.407, 5.984, 23.544], [9.56, 0.73, 23.114], [5.567, 0.736, 21.532], [1.72, 2.476, 22.019], [3.657, 8.033, 13.019], [5.596, 9.477, 23.478], [1.548, 5.781, 15.639], [6.972, 5.978, 22.016], [2.924, 6.152, 17.478], [8.088, 4.229, 21.737], [1.509, 7.648, 17.709], [3.158, 5.978, 23.542], [5.44, 7.637, 19.313], [6.975, 9.48, 22.015], [1.6, 2.428, 19.901], [1.464, 1.015, 17.775], [2.798, 6.578, 14.189], [6.869, 2.413, 19.887], [4.305, 7.723, 23.106], [1.72, 5.973, 22.019], [8.409, 9.479, 23.543], [0.314, 7.576, 19.361], [0.347, 5.98, 23.49], [6.972, 2.48, 22.021], [4.287, 5.82, 19.043], [6.266, 1.186, 17.715], [6.291, 9.449, 19.849], [4.339, 2.588, 19.62], [6.784, 6.05, 19.89], [6.495, 7.398, 17.654], [1.085, 9.513, 19.606], [1.542, 6.011, 19.965], [8.408, 2.478, 23.55], [5.596, 5.977, 23.483], [0.348, 2.475, 23.493], [2.837, 4.225, 21.734], [8.494, 8.228, 10.192], [8.997, 6.79, 16.173], [2.138, 10.183, 12.81], [5.28, 8.372, 15.988], [5.386, 2.414, 16.164], [9.456, 0.066, 16.149], [9.46, 4.016, 15.446], [0.272, 0.085, 11.338], [8.028, 9.389, 16.172], [7.677, 5.712, 13.522], [9.908, 6.104, 13.529], [3.99, 6.428, 15.786], [7.393, 2.59, 16.093], [7.748, 3.279, 13.604], [3.778, 1.538, 16.416], [10.282, 5.61, 15.363], [1.768, 9.611, 14.551], [4.778, 3.732, 17.395]]}, "structure_after_r2SCAN": {"cell_angstrom": [10.5, 10.5, 29.0], "elements": "Si Si O O O O O Si O O Si O O O Si O O O Si O O Si Si O O O O Si O O O O Si O Si O Si O Si O O O O O Si O Si Si Si O O Si Si O O O O O O Si O O O O O Si O Si Si O Si O O O O Hf O Hf Hf Hf O O O O O O Hf Hf Hf O O O Hf Hf Hf O O O O O Hf O O O O Hf Hf O O Hf O Hf O O O Hf Hf O O O Hf Hf O O Hf O Hf Hf O Hf O Hf O O O O O O O O O O O O Ca O O Ca Ga Ga O Ca O Ca O O O O O Ga Ga O", "tags": "000111010100000011001001000110110001111011011111100000000101101100010110222122122112112112122112112122221111222212121212121111222122111111112222111111111111111111", "positions_angstrom": [[7.484, 8.54, 6.414], [7.099, 0.85, 6.403], [1.597, 6.34, 6.072], [6.206, 2.087, 11.823], [4.473, 6.426, 10.853], [6.837, 7.828, 14.481], [4.735, 9.194, 9.081], [3.355, 9.448, 12.018], [6.748, 2.186, 5.536], [9.887, 2.164, 11.616], [2.865, 2.581, 6.539], [6.34, 3.605, 7.647], [8.898, 7.745, 6.461], [1.711, 3.65, 6.102], [1.023, 4.974, 6.713], [5.766, 0.5, 7.302], [2.807, 5.418, 12.654], [5.837, 4.751, 12.436], [5.43, 6.338, 6.178], [4.28, 2.982, 5.899], [9.372, 1.703, 14.734], [6.027, 9.98, 8.553], [9.657, 0.68, 8.233], [10.241, 4.555, 10.208], [5.428, 6.012, 7.793], [2.886, 7.628, 8.029], [1.308, 4.886, 8.315], [3.089, 5.577, 11.08], [1.763, 6.312, 10.42], [9.919, 5.189, 6.522], [6.478, 0.279, 9.902], [7.098, 6.85, 11.419], [6.574, 5.019, 8.43], [10.076, 2.051, 9.027], [5.82, 3.424, 6.106], [1.615, 2.453, 10.383], [8.578, 3.08, 14.817], [5.293, 2.85, 14.198], [10.23, 7.9, 13.068], [6.456, 7.503, 5.748], [4.178, 1.683, 10.212], [10.157, 8.366, 11.55], [7.07, 8.876, 7.962], [1.191, 8.141, 13.779], [6.223, 3.22, 12.988], [6.403, 4.778, 9.97], [5.939, 5.789, 11.158], [5.407, 0.98, 10.977], [8.181, 8.438, 15.097], [3.097, 2.569, 8.139], [2.08, 8.963, 5.943], [1.762, 10.338, 6.773], [2.645, 7.499, 6.424], [8.332, 1.097, 7.423], [2.472, 10.2, 8.217], [7.482, 9.965, 5.602], [10.321, 6.966, 8.472], [2.705, 9.028, 10.528], [4.007, 6.961, 5.735], [0.605, 5.733, 9.464], [4.744, 10.29, 11.848], [2.395, 1.121, 6.018], [9.49, 10.052, 9.354], [3.437, 4.222, 10.261], [0.201, 0.15, 7.102], [9.241, 6.435, 7.351], [7.943, 5.784, 8.042], [-0.008, 2.888, 10.372], [3.154, 8.936, 8.951], [9.211, 8.862, 13.89], [3.06, 2.744, 9.739], [5.884, 4.93, 5.45], [5.461, 4.657, 21.33], [5.463, 8.158, 21.323], [7.989, 1.164, 21.524], [2.32, 10.012, 17.377], [7.986, 8.162, 21.521], [4.205, 1.157, 22.907], [5.31, 1.174, 19.249], [9.454, 4.66, 22.919], [2.735, 8.154, 21.514], [0.596, 10.177, 15.826], [7.293, 4.752, 17.929], [0.214, 1.17, 21.326], [8.858, 8.305, 18.843], [2.0, 4.65, 17.791], [4.206, 4.655, 22.913], [7.855, 2.777, 17.933], [2.967, 2.78, 17.859], [5.494, 2.909, 23.287], [9.579, 3.225, 18.981], [0.21, 4.658, 21.336], [9.455, 8.161, 22.908], [8.007, 6.721, 17.981], [0.525, 4.671, 19.193], [3.055, 2.903, 23.342], [3.562, 0.64, 18.566], [9.124, 1.085, 17.755], [0.246, 9.912, 23.27], [3.826, 8.571, 17.917], [1.623, 9.908, 21.803], [0.212, 8.156, 21.326], [2.739, 1.16, 21.517], [3.056, 9.905, 23.328], [9.924, 6.029, 18.242], [0.143, 1.383, 19.116], [5.48, 4.638, 19.022], [3.124, 9.631, 15.549], [8.305, 6.416, 23.341], [9.458, 1.161, 22.911], [5.465, 1.168, 21.328], [1.619, 2.908, 21.816], [3.682, 8.211, 12.99], [5.494, 9.908, 23.275], [1.475, 6.111, 15.552], [6.871, 6.41, 21.812], [2.824, 6.573, 17.378], [7.986, 4.661, 21.533], [1.411, 8.071, 17.516], [3.056, 6.41, 23.339], [5.367, 8.065, 19.121], [6.873, 9.912, 21.811], [1.501, 2.857, 19.703], [1.348, 1.431, 17.586], [2.753, 6.775, 14.098], [6.783, 2.817, 19.674], [4.203, 8.155, 22.902], [1.618, 6.405, 21.815], [8.307, 9.911, 23.339], [0.222, 8.009, 19.163], [0.245, 6.412, 23.287], [6.87, 2.911, 21.818], [4.221, 6.233, 18.874], [6.147, 1.593, 17.491], [6.206, 9.878, 19.643], [4.252, 3.013, 19.424], [6.714, 6.479, 19.685], [6.406, 7.813, 17.448], [1.006, 9.937, 19.408], [1.46, 6.443, 19.747], [8.307, 2.91, 23.346], [5.494, 6.409, 23.279], [0.246, 2.907, 23.29], [2.735, 4.656, 21.53], [8.468, 8.263, 10.17], [8.861, 7.138, 15.949], [2.164, 10.386, 12.685], [5.201, 8.731, 15.768], [5.3, 2.685, 16.037], [9.424, 0.42, 16.029], [9.437, 4.344, 15.317], [0.293, 0.156, 11.236], [7.988, 9.766, 15.953], [7.601, 5.953, 13.536], [9.857, 6.365, 13.435], [3.925, 6.788, 15.688], [7.39, 2.956, 15.922], [7.778, 3.535, 13.437], [3.61, 1.955, 16.217], [10.214, 5.951, 15.289], [1.728, 9.891, 14.43], [4.728, 4.112, 17.193]]}, "run_times": ["melt and quench of 2 cells with the learned potential PET-MAD, 64 runs (162 atoms): 1,924 to 5,153 s each on 4 vCPUs (AMD EPYC, Intel Xeon).", "r²SCAN relaxation, 127 runs (162 atoms): 104 to 951 s each on 16 vCPUs (AMD EPYC, Intel Xeon).", "HSE06 single point, 4 runs (162 atoms): 453 to 1,264 s each on 16 vCPUs (AMD EPYC, Intel Xeon)."]}